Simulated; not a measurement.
{"material": "amorphous SiO₂/largely crystalline HfO₂ with an oxide layer of 75% Mg and 25% Ba", "family": "dipole layers between amorphous silica and largely crystalline hafnia", "design": {"dopant": "Mg", "codopant": "Ba", "share": 25}, "added_cations_1e14_per_cm2": {"Ba": 1.81, "Mg": 5.44}, "method": "Learned potentials made this structure. NEP89 quenched the two films, and PET-MAD relaxed them, and then, with every mass set to 25 u, melted the middle of the stack at 5000 K, held it at 3200 K for 4.5 ps, cooled it to 1400 K in 9 ps and then to 100 K, and relaxed it. r²SCAN at 500 eV (PAW, Γ point, dipole correction) then relaxed it for up to 12 steps, towards 0.12 eV/Å. Atoms tagged 0 stayed where the potentials put them, and those tagged 2 moved as one body. The undoped stacks' and crystalline oxides' values were calculated beforehand in the DFT code, with the same PAW files. A threshold shift is the vacuum step of a blank, which is the same stack with a layer of HfO₂, less this stack's.", "check_against_measurements": "This method missed its check: for six elements, differences between mean shifts were 0.32 V off, where 0.25 was allowed and predicting no change gives 0.44. That supports a large change's direction, and not its size. The other quantities are unchecked. No measured shift was compared for Ba.", "limits": "There is no silicon channel, gate metal or fixed charge, and the layer was put at the interface by hand. The potentials have no explicit long-range electrostatics. PET-MAD's energies favour large dipoles more than r²SCAN's do, so it probably exaggerates differences between layers. The slab's free faces can set its gap. The melt's height is fixed by an assumed volume for each oxide, which the added thickness mostly repeats.", "note": "This is one small glass. Its step scatters from glass to glass by 0.6 to 1.2 V, depending on the layer, so only the mean of many is a prediction. A state's shares are as the DFT code divides it among the atoms, and another division would give other shares.", "zero_of_the_shifts": "The blank only adds HfO₂ to HfO₂, which should shift nothing, yet its vacuum step lies 0.26 ± 0.05 V from that of the stack with no layer, for an unknown cause. So the zero of these shifts is unsure by about that much, and those from the blank were mostly more negative than the measured ones.", "threshold_shift_of_all_cells_V": {"mean": -0.705, "standard_error": 0.079, "cells": 128, "mean_from_the_stack_with_no_layer": -0.441}, "r2SCAN": {"vacuum_step_hafnia_less_silica_eV": -1.16, "slab_gap_eV": 4.468, "highest_filled_state_shares": {"O": 0.95, "Si": 0.0, "Hf": 0.05, "Ba": 0.0, "Mg": 0.0}, "lowest_empty_state_shares": {"O": 0.39, "Si": 0.0, "Hf": 0.6, "Ba": 0.0, "Mg": 0.0}, "threshold_shift_V": -0.457, "largest_force_left_eV_per_angstrom": 0.163, "dopants": {"Ba": {"effective_coordination_number": 7.35, "oxygen_bond_angstrom": 2.862, "share_of_its_oxygens_on_Si": 0.73, "share_of_its_oxygens_on_Hf": 0.47}, "Mg": {"effective_coordination_number": 3.98, "oxygen_bond_angstrom": 2.021, "share_of_its_oxygens_on_Si": 0.68, "share_of_its_oxygens_on_Hf": 0.45}}, "Si_O_Si_bridges": 39, "oxygens_on_one_Si": 18, "O_O_bonds": 0}, "structure_from_the_learned_potentials": {"cell_angstrom": [10.5, 10.5, 28.0], "elements": "O O O O Si O Si O O O O O Si O O Si Si Si O Si Si O O O Si O Si O O Si O O O Si O O O O O Si Si O O Si O O O O O Si Si O O O O O O Si Si O Si O O O Si Si O O Si O O Si O O Hf Hf O O O O O O O O O Hf Hf O Hf O Hf Hf Hf Hf O O Hf O Hf O O O O O O O O Hf Hf O Hf Hf Hf O O O Hf O O O O O O Hf O Hf O O O O O O Hf Hf O O O Hf O O O O Hf Hf O O O Ba Mg O O Mg O O Mg Mg Mg Ba Mg O", "tags": "1011000011011110101110010000111011011111000100010111010000001110010100101121121211222112121112222122121112122222112222212112111112122121111222121111111111111111", "positions_angstrom": [[4.051, 8.599, 9.742], [8.443, 6.073, 7.607], [4.193, 3.936, 11.921], [5.214, 10.048, 11.723], [9.724, 2.888, 8.089], [2.887, 0.908, 7.793], [4.263, 3.494, 6.761], [10.034, 6.24, 5.597], [0.727, 9.114, 9.972], [0.257, 0.638, 11.764], [4.219, 4.968, 6.094], [9.51, 6.399, 10.249], [3.238, 1.832, 9.104], [5.082, 6.171, 10.225], [9.304, 5.785, 14.97], [7.697, 0.242, 5.618], [1.333, 8.973, 14.199], [8.454, 5.959, 5.974], [7.754, 10.444, 12.106], [3.769, 5.042, 13.004], [3.342, 3.785, 15.636], [3.634, 6.554, 7.956], [2.22, 6.694, 5.792], [0.835, 10.484, 14.48], [1.938, 1.7, 6.707], [7.77, 4.581, 5.384], [6.352, 8.117, 5.878], [4.83, 7.526, 5.734], [7.78, 4.565, 9.771], [6.741, 9.553, 11.29], [6.315, 2.605, 10.369], [3.028, 2.708, 6.005], [8.92, 8.794, 8.719], [8.956, 5.516, 9.045], [8.655, 2.882, 6.901], [8.916, 2.119, 9.295], [6.63, 7.945, 11.615], [4.587, 6.477, 12.809], [2.22, 2.368, 10.18], [7.869, 2.937, 10.276], [7.491, 9.409, 8.261], [9.236, 10.458, 5.175], [0.541, 7.594, 7.692], [1.097, 9.829, 11.395], [6.641, 9.567, 5.146], [3.904, 3.24, 8.353], [10.012, 4.357, 8.723], [6.78, 9.76, 9.668], [6.643, 8.289, 7.461], [3.707, 6.997, 9.549], [5.832, 6.541, 11.721], [2.661, 10.255, 11.344], [7.672, 0.173, 7.252], [0.451, 7.784, 14.851], [0.144, 10.117, 7.46], [0.609, 8.67, 5.291], [5.844, 3.1, 6.59], [0.024, 8.908, 8.54], [0.727, 7.261, 6.092], [7.322, 1.73, 5.066], [9.768, 7.13, 15.736], [1.073, 8.65, 12.558], [2.427, 6.547, 10.333], [1.306, 0.767, 5.535], [0.179, 10.134, 5.829], [4.06, 9.996, 10.574], [0.671, 2.4, 7.508], [8.536, 2.963, 11.76], [3.73, 6.478, 6.358], [7.495, 7.1, 5.332], [4.353, 0.841, 9.728], [7.357, 3.101, 5.973], [8.339, 3.309, 18.285], [10.204, 1.897, 19.332], [7.375, 7.135, 22.506], [3.162, 3.499, 18.907], [4.075, 4.028, 17.092], [8.523, 1.885, 22.934], [10.1, 3.22, 16.226], [8.849, 3.636, 21.121], [8.196, 1.684, 14.471], [10.233, 8.91, 19.045], [3.272, 5.381, 22.931], [0.875, 3.632, 20.928], [0.836, 8.884, 22.886], [8.835, 9.518, 17.634], [1.035, 1.566, 15.718], [8.524, 8.883, 22.934], [6.425, 3.858, 18.329], [6.123, 3.637, 20.921], [3.405, 9.027, 16.739], [1.272, 0.745, 18.856], [0.76, 6.962, 18.824], [7.375, 3.635, 22.507], [3.278, 8.888, 22.93], [6.082, 8.886, 22.875], [4.714, 8.887, 21.4], [1.559, 2.569, 17.697], [9.966, 8.885, 21.412], [3.277, 1.885, 22.93], [6.938, 5.759, 17.899], [3.594, 3.635, 21.113], [6.85, 5.454, 12.301], [4.712, 8.935, 19.288], [4.854, 10.319, 16.989], [3.599, 7.136, 21.121], [4.356, 4.397, 14.467], [4.714, 1.887, 21.4], [7.378, 0.134, 22.507], [0.833, 1.886, 22.888], [9.966, 1.886, 21.413], [2.128, 3.634, 22.51], [5.82, 0.103, 18.64], [2.012, 10.487, 17.13], [8.847, 7.138, 21.115], [6.078, 5.386, 22.878], [2.128, 7.135, 22.511], [6.125, 7.134, 20.919], [0.877, 7.138, 20.927], [1.915, 5.076, 18.642], [3.598, 0.138, 21.114], [4.735, 5.225, 19.261], [2.931, 2.274, 15.312], [2.132, 0.135, 22.512], [5.207, 2.135, 19.026], [5.83, 7.202, 18.713], [8.646, 8.266, 16.076], [7.163, 8.77, 18.543], [7.507, 0.615, 17.601], [0.83, 5.389, 22.879], [2.32, 7.698, 17.861], [8.52, 5.388, 22.93], [4.711, 5.385, 21.402], [0.526, 4.67, 14.241], [6.082, 1.888, 22.874], [4.719, 7.265, 16.982], [9.977, 5.4, 19.348], [10.33, 3.684, 18.342], [0.695, 2.721, 13.793], [8.85, 0.135, 21.121], [0.876, 0.134, 20.931], [6.125, 0.134, 20.921], [8.293, 2.116, 16.349], [9.962, 5.388, 21.406], [10.32, 5.265, 12.534], [2.2, 5.299, 13.146], [10.335, 6.643, 17.142], [5.944, 2.056, 12.979], [4.995, 4.036, 10.153], [2.819, 8.81, 14.839], [2.699, 1.747, 19.688], [8.632, 5.092, 11.723], [6.632, 3.308, 16.406], [2.097, 4.85, 15.738], [1.366, 2.273, 11.892], [3.154, 5.97, 17.273], [9.11, 1.217, 12.763], [6.605, 5.855, 15.257], [0.814, 6.45, 11.336], [9.946, 0.624, 16.878]]}, "structure_after_r2SCAN": {"cell_angstrom": [10.5, 10.5, 28.0], "elements": "O O O O Si O Si O O O O O Si O O Si Si Si O Si Si O O O Si O Si O O Si O O O Si O O O O O Si Si O O Si O O O O O Si Si O O O O O O Si Si O Si O O O Si Si O O Si O O Si O O Hf Hf O O O O O O O O O Hf Hf O Hf O Hf Hf Hf Hf O O Hf O Hf O O O O O O O O Hf Hf O Hf Hf Hf O O O Hf O O O O O O Hf O Hf O O O O O O Hf Hf O O O Hf O O O O Hf Hf O O O Ba Mg O O Mg O O Mg Mg Mg Ba Mg O", "tags": "1011000011011110101110010000111011011111000100010111010000001110010100101121121211222112121112222122121112122222112222212112111112122121111222121111111111111111", "positions_angstrom": [[4.01, 8.627, 9.697], [8.443, 6.073, 7.607], [4.124, 4.02, 11.667], [5.178, 9.966, 11.698], [9.724, 2.888, 8.089], [2.887, 0.908, 7.793], [4.263, 3.494, 6.761], [10.034, 6.24, 5.597], [0.811, 9.14, 9.888], [0.164, 0.64, 11.602], [4.219, 4.968, 6.094], [9.478, 6.335, 10.289], [3.169, 1.852, 9.109], [5.157, 6.204, 10.094], [9.34, 5.809, 14.328], [7.697, 0.242, 5.618], [1.409, 8.866, 13.958], [8.454, 5.959, 5.974], [7.701, 10.362, 12.052], [3.712, 5.094, 12.769], [3.359, 3.638, 15.319], [3.634, 6.554, 7.956], [2.22, 6.694, 5.792], [0.889, 10.36, 14.245], [1.938, 1.7, 6.707], [7.77, 4.581, 5.384], [6.352, 8.117, 5.878], [4.83, 7.526, 5.734], [7.745, 4.499, 9.704], [6.695, 9.501, 11.228], [6.288, 2.532, 10.278], [3.028, 2.708, 6.005], [8.917, 8.802, 8.752], [8.925, 5.49, 9.048], [8.655, 2.882, 6.901], [8.943, 2.088, 9.28], [6.681, 7.897, 11.525], [4.617, 6.489, 12.662], [2.034, 2.38, 10.056], [7.834, 2.871, 10.223], [7.491, 9.409, 8.261], [9.236, 10.458, 5.175], [0.541, 7.594, 7.692], [1.07, 9.858, 11.322], [6.641, 9.567, 5.146], [3.904, 3.24, 8.353], [10.012, 4.357, 8.723], [6.719, 9.773, 9.621], [6.643, 8.289, 7.461], [3.742, 7.014, 9.516], [5.872, 6.508, 11.591], [2.638, 10.244, 11.39], [7.672, 0.173, 7.252], [0.578, 7.694, 14.689], [0.144, 10.117, 7.46], [0.609, 8.67, 5.291], [5.844, 3.1, 6.59], [0.024, 8.908, 8.54], [0.727, 7.261, 6.092], [7.322, 1.73, 5.066], [9.727, 7.082, 15.284], [1.005, 8.583, 12.375], [2.507, 6.493, 10.313], [1.306, 0.767, 5.535], [0.179, 10.134, 5.829], [4.001, 9.997, 10.579], [0.671, 2.4, 7.508], [8.49, 2.867, 11.703], [3.73, 6.478, 6.358], [7.495, 7.1, 5.332], [4.267, 0.89, 9.802], [7.357, 3.101, 5.973], [8.202, 3.257, 17.959], [10.061, 1.803, 18.912], [7.257, 7.037, 22.067], [3.004, 3.287, 18.52], [4.059, 3.884, 16.782], [8.405, 1.787, 22.495], [9.98, 3.257, 15.916], [8.731, 3.538, 20.682], [8.11, 1.572, 14.253], [10.182, 8.853, 18.584], [3.155, 5.283, 22.492], [0.757, 3.534, 20.489], [0.718, 8.786, 22.448], [8.781, 9.412, 17.163], [1.078, 1.47, 15.374], [8.406, 8.785, 22.495], [6.284, 3.78, 17.94], [6.006, 3.539, 20.482], [3.43, 8.896, 16.428], [1.076, 0.566, 18.431], [0.644, 6.846, 18.369], [7.258, 3.537, 22.068], [3.161, 8.79, 22.491], [5.965, 8.788, 22.436], [4.597, 8.789, 20.962], [1.465, 2.438, 17.293], [9.849, 8.787, 20.973], [3.16, 1.787, 22.491], [6.879, 5.653, 17.506], [3.476, 3.537, 20.674], [6.87, 5.406, 12.184], [4.627, 8.847, 18.813], [4.908, 10.2, 16.519], [3.481, 7.038, 20.682], [4.316, 4.366, 14.189], [4.596, 1.789, 20.961], [7.26, 0.036, 22.068], [0.716, 1.788, 22.45], [9.848, 1.788, 20.974], [2.01, 3.536, 22.072], [5.772, 0.01, 18.21], [2.063, 10.342, 16.829], [8.73, 7.04, 20.677], [5.96, 5.288, 22.439], [2.01, 7.037, 22.072], [6.007, 7.036, 20.48], [0.759, 7.04, 20.488], [1.786, 4.925, 18.249], [3.48, 0.04, 20.675], [4.638, 5.214, 18.835], [3.026, 2.112, 14.984], [2.015, 0.036, 22.073], [5.036, 2.001, 18.639], [5.812, 7.106, 18.319], [8.594, 8.228, 15.529], [7.14, 8.661, 18.112], [7.499, 0.514, 17.251], [0.713, 5.291, 22.44], [2.25, 7.516, 17.458], [8.403, 5.29, 22.491], [4.594, 5.286, 20.964], [0.538, 4.541, 14.016], [5.964, 1.79, 22.435], [4.706, 7.136, 16.593], [9.853, 5.327, 18.932], [10.244, 3.604, 17.986], [0.685, 2.59, 13.653], [8.733, 0.037, 20.682], [0.759, 0.036, 20.492], [6.008, 0.036, 20.482], [8.241, 2.078, 16.08], [9.844, 5.29, 20.967], [10.564, 4.568, 12.054], [2.16, 5.456, 12.999], [10.09, 6.522, 16.735], [5.796, 1.95, 12.922], [5.08, 4.048, 9.997], [2.918, 8.706, 14.517], [2.476, 1.608, 19.324], [8.688, 4.97, 11.728], [6.541, 3.196, 16.028], [2.05, 4.608, 15.449], [0.82, 2.577, 11.54], [3.206, 5.82, 17.066], [9.039, 1.084, 12.625], [6.526, 5.881, 14.909], [0.896, 6.182, 11.2], [9.979, 0.532, 16.566]]}, "run_times": ["melt and quench of 2 cells with the learned potential PET-MAD, 64 runs (160 atoms): 1,922 to 4,741 s each on 4 vCPUs (AMD EPYC, Intel Xeon).", "r²SCAN relaxation, 128 runs (160 atoms): 96 to 1,049 s each on 16 vCPUs (AMD EPYC, Intel Xeon).", "HSE06 single point, 4 runs (160 atoms): 416 to 700 s each on 16 vCPUs (AMD EPYC, Intel Xeon)."]}